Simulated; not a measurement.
{"formula": "MnTa2S6", "space_group": "P-1", "property": "effective masses", "method": {"name": "r²SCAN+rVV10 without spin–orbit coupling or phonons, as the bare bands' conductivity masses, averaged over each edge's carriers at 300 K", "program": "The DFT code and BoltzTraP2 26.3.1", "known_error": "We have no test on magnets, whose masses depend strongly on the functional."}, "notes": ["A carrier's mass is the harmonic mean over directions.", "The distance to the next band is the least at one k-point, among the states within 0.1 eV of the edge.", "The moments are held in their order, which a real crystal may have lost at 300 K. Another order, even of nearly the same energy, can halve or double a heavy mass.", "The remaining notes are on the crystal's structure and ground state.", "r²SCAN+rVV10 can choose the wrong magnetic order, or give one to a crystal that really has none."], "caution": "Some of these results are doubtful; see the notes after them.", "structure": {"cell": {"a": 3.447, "b": 7.203, "c": 8.105, "alpha": 75.71, "beta": 77.91, "gamma": 89.57}, "sites": [["Mn", "1a", 0, 0, 0], ["Ta", "2i", 0.3813, 0.675, 0.3079], ["S", "2i", 0.1674, 0.5778, 0.655], ["S", "2i", 0.1711, 0.0982, 0.657], ["S", "2i", 0.4981, 0.7482, 0.0084]], "relaxed_in": "r²SCAN+rVV10", "starting_structure": "a calculated one from the Alexandria database"}, "values": {"electron_mass_mₑ": 1.1, "electron_masses_by_direction_mₑ": {"at 3° from a": 0.61, "at 5° from b": 1.0, "at 4° from the normal to the ab plane": 11}, "electron_mass_within_layers_mₑ": 0.97, "electron_density_of_states_mass_mₑ": 2.0, "effective_density_of_conduction_states_at_300_K_per_cm3": 7.3e+19, "distance_to_the_next_conduction_band_of_its_spin_eV": 0.08, "hole_mass_mₑ": 2.0, "hole_masses_by_direction_mₑ": {"at 12° from [11−1]": 0.94, "at 28° from a": 2.8, "at 16° from [1−1−1]": 10}, "hole_mass_within_layers_mₑ": 1.4, "hole_density_of_states_mass_mₑ": 3.4, "effective_density_of_valence_states_at_300_K_per_cm3": 1.6e+20, "distance_to_the_next_valence_band_of_its_spin_eV": 0.19}, "ground_state": {"method": "r²SCAN+rVV10", "program": "dft", "energy_above_hull_meV_per_atom": 31, "magnetic_order": "antiferromagnetic"}, "notes_on_the_results": {"notes": ["The gap of these bands, 0.13 eV, is well under HSE06's, 0.77, but HSE06 can overstate the gaps of such compounds, so either may be the nearer.", "The real crystal may be a metal, without these band edges.", "The magnetic cell is twice as large as the crystal's primitive cell. That folds the bands, so the next band can be the same one, brought from another wavevector.", "The remaining notes are on the crystal's structure and ground state.", "The crystal's relaxation began in space group C2/m with 9 atoms in the primitive cell, and didn't keep that symmetry.", "Calculated moments can open a gap as narrow as this crystal's in one that is really a metal, as r²SCAN's do in TaSe₂, though a real gap may also be wider."]}, "run_times": {"this_property": ["r²SCAN+rVV10 single point with band energies, 6 runs (18 atoms, 120 k-points, spin-polarised): from 16 s (bands at 1 k-point) to 69 s (bands at 320 k-points) on 16 vCPUs (AMD EPYC), summing to 4.0 min.", "BoltzTraP2, band interpolation and Boltzmann transport (18 atoms, 8 bands, 606 irreducible k-points): 7 s on 4 vCPUs (AMD EPYC).", "Together these used 65 vCPU-minutes."]}}